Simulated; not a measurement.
{"formula": "VW2Mo", "space_group": "P4/mmm", "property": "Bader charges", "method": {"name": "r²SCAN, with Bader's analysis of the density", "program": "our DFT code", "known_error": "In our tests on over 100 crystals, our DFT code's and VASP's mean charges of an element differed by 0.01 e in the median, and by about 0.3 e at most, in perchlorates, where our DFT code's match a calculation with all the electrons."}, "notes": ["A Bader charge is not an oxidation state: in a salt it's usually smaller, and in an alloy it also counts how the atoms share the space.", "Our own script averages the atoms' charges, and gives any maximum of the density on a bond between two like atoms of a non-metal or metalloid to those atoms.", "Electrons between the atoms, as in an electride, count as an atom's unless the density has a maximum there.", "The values leave out spin–orbit coupling."], "caution": "The crystal's structure or ground state is in some doubt; see the notes after the results.", "values": {"mean_charges_e": {"V": 0.81, "W": -0.38, "Mo": -0.05}, "mean_basin_volumes_Å3": {"V": 10.2, "W": 17.6, "Mo": 15.0}}, "structure": {"cell": {"a": 4.402, "c": 3.122}, "sites": [["V", "1a", 0, 0, 0], ["W", "2e", 0, 0.5, 0.5], ["Mo", "1c", 0.5, 0.5, 0]], "relaxed_in": "r²SCAN", "starting_structure": "a calculated one from the Alexandria database"}, "ground_state": {"method": "r²SCAN", "program": "our DFT code", "energy_above_hull_meV_per_atom": 22, "magnetic_order": "none"}, "notes_on_the_results": {"notes": ["The remaining notes are on the crystal's structure and ground state.", "Another structure of this formula, one from OQMD in space group F-43m, lies 20 meV per atom below the crystal."]}, "run_times": {"this_property": ["Our DFT code, r²SCAN single point with Bader charges (4 atoms, 3,388 k-points): 34 s on 4 vCPUs (Intel Xeon)."]}}